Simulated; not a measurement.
{"formula": "BaBiO3", "space_group": "C2/m", "property": "electric field gradients and quadrupole couplings", "method": {"name": "r²SCAN", "program": "dft", "known_error": "In our tests on 74 crystals, 83 quadrupole couplings of various elements lay typically 10% from the measured ones, and within 25% four times in five, though small ones can be far off."}, "notes": ["The gradients are for atoms at rest. Vzz is the tensor's principal value of largest size. A coupling is the size of eQVzz/h, for the isotope's tabulated quadrupole moment Q (Stone, IAEA, INDC(NDS)-0833, 2021, and for Bi arXiv:2503.19488). A site's number counts its element's sites in the structure's order. The gradients are calculated with harder PAW data than usual, which can change the gradients at elements other than Bi by about a tenth.", "Spin–orbit coupling is left out, which can move the gradients at and beside Bi. In our tests it moved some heavy elements' by next to nothing, and Bi's in Bi₂Se₃ by over half."], "caution": "The crystal's structure or ground state is in some doubt; see the notes after the results.", "values": {"sites": {"Ba": {"Vzz_1e21_V_per_m2": -6.17, "asymmetry": 0.63, "isotope": "137Ba", "quadrupole_coupling_size_MHz": 35.2, "highest_NQR_line_MHz": 18.7}, "Bi1": {"Vzz_1e21_V_per_m2": -1.24, "asymmetry": 0.64, "Vzz_axis": "at 56° to its shortest bond (to O)", "isotope": "209Bi", "quadrupole_coupling_size_MHz": 12.7, "highest_NQR_line_MHz": 2.04}, "Bi2": {"Vzz_1e21_V_per_m2": -1.29, "asymmetry": 0.23, "Vzz_axis": "along a", "isotope": "209Bi", "quadrupole_coupling_size_MHz": 13.2, "highest_NQR_line_MHz": 2.19}, "O1": {"Vzz_1e21_V_per_m2": 10.9, "asymmetry": 0.05, "isotope": "17O", "quadrupole_coupling_size_MHz": 6.73, "highest_NQR_line_MHz": 2.02}, "O2": {"Vzz_1e21_V_per_m2": 10.8, "asymmetry": 0.01, "isotope": "17O", "quadrupole_coupling_size_MHz": 6.67, "highest_NQR_line_MHz": 2.0}}}, "structure": {"cell": {"a": 10.641, "b": 6.15, "c": 6.207, "beta": 125.33}, "sites": [["Ba", "4i", 0.2489, 0, 0.7425], ["Bi", "2a", 0, 0, 0], ["Bi", "2d", 0, 0.5, 0.5], ["O", "4i", 0.2606, 0, 0.1886], ["O", "8j", 0.0396, 0.2577, 0.3011]], "relaxed_in": "r²SCAN", "starting_structure": "a measured one from the Crystallography Open Database"}, "ground_state": {"method": "r²SCAN", "program": "dft", "energy_above_hull_meV_per_atom": 0, "magnetic_order": "none"}, "notes_on_the_results": {"notes": ["By Löwdin's projections, Bi1's p orbital along the axis of Vzz holds 0.53 electrons, and the two across it 0.53 each on average; Bi2's p orbital along the axis of Vzz holds 0.57 electrons, and the two across it 0.57 each on average. These counts move charge from anions to cations, so they compare only between sites with like neighbours, and to about 0.03 electron. So small an imbalance says little about the gradient.", "The remaining notes are on the crystal's structure and ground state.", "In r²SCAN, a gap as narrow as this crystal's is often half the real one, or less."]}, "run_times": {"this_property": ["r²SCAN single point with electric field gradients (10 atoms, 6×6×6 k-mesh, 800 eV cutoff): 18 s on 4 vCPUs (AMD EPYC).", "r²SCAN single point (10 atoms, 6×6×6 k-mesh): 10 s on 4 vCPUs (AMD EPYC).", "Together these used 1.9 vCPU-minutes."]}}